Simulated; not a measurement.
{"formula": "Rb2ZnGe2O6", "space_group": "C222_1", "property": "relaxed structure and formation energy", "method": {"name": "r²SCAN", "program": "dft", "known_error": "On oxides and halides in our tests, it missed measured formation enthalpies by 0.07 eV per atom and volumes by 1% on average. Its competing phases and elements may have used any of our builds. Put on one zero, their energies agreed within 0.13 meV per atom in nine of ten, but about one magnetic run in fifty ended in another state."}, "notes": ["A learned potential took the relaxation's first steps, and DFT finished it. No distortion of lower symmetry was looked for, except any that an order of spins or orbitals brings, so the crystal may be unstable against one.", "The hull is built from a list of measured and predicted phases of these elements, in the same method. Most of those were relaxed by a learned potential and then loosely by DFT, which in a few left the potential's cell as it was.", "A label such as O1 counts that element's sites, in the structure's order.", "The formation energy is relative to bcc Rb, hcp Zn, diamond Ge and O₂ molecules.", "Our list of phases has no other structure of this formula, so none was compared.", "The gap in r²SCAN is typically 20 to 30% too narrow, by our tests."], "structure": {"cell": {"a": 6.609, "b": 9.86, "c": 10.962}, "sites": [["Rb", "8c", 0.1152, 0.1738, 0.0752], ["Zn", "4b", 0, 0.8085, 0.25], ["Ge", "8c", 0.1555, 0.4828, 0.8607], ["O", "4a", 0.5129, 0, 0], ["O", "4b", 0, 0.4375, 0.25], ["O", "8c", 0.1269, 0.0798, 0.625], ["O", "8c", 0.1964, 0.313, 0.83]], "relaxed_in": "r²SCAN", "before_relaxation": {"source": "a guess, made by putting other elements into another crystal's structure, and relaxing or resizing it with learned potentials", "space_group": "C222_1", "cell": {"a": 6.602, "b": 9.864, "c": 10.956}, "sites": [["Rb", "8c", 0.1141, 0.174, 0.0752], ["Zn", "4b", 0, 0.8093, 0.25], ["Ge", "8c", 0.1549, 0.4821, 0.8609], ["O", "4a", 0.5116, 0, 0], ["O", "4b", 0, 0.438, 0.25], ["O", "8c", 0.1262, 0.0782, 0.6255], ["O", "8c", 0.1949, 0.3121, 0.8309]]}}, "values": {"formation_energy_eV_per_atom": -1.902, "energy_above_hull_meV_per_atom": 0, "cohesive_energy_eV_per_atom": 4.43, "band_gap_eV": 3.62, "gap_is_direct": true, "least_direct_gap_eV": 3.62, "density_g_per_cm3": 4.44, "volume_Å3_per_atom": 16.24, "magnetic_order": "none", "dimensions_of_bonding": 3, "is_polar": false, "nearest_neighbours_Å": {"Ge–O": 1.73, "Zn–O": 1.95, "Rb–O": 2.87}, "neighbours": {"Rb": "9 O at 2.87 to 3.39 Å [2 more O at 3.95 to 3.98 Å]", "Zn": "4 O (2 at 1.95 and 2 at 1.97 Å) [ZnO₄ tetrahedron, angles 105 to 112°]", "Ge": "4 O (2 at 1.73, 1 at 1.77 and 1 at 1.80 Å) [GeO₄ tetrahedron, angles 104 to 115°]", "O1": "2 Ge at 1.80 Å (117° apart) and 4 Rb (2 at 3.24 and 2 at 3.39 Å)", "O2": "2 Ge at 1.77 Å (127° apart) and 2 Rb at 3.32 Å", "O3 and O4": "1 Ge at 1.73 Å, 1 Zn at 1.95 to 1.97 Å (Ge–O–Zn 125 to 127°) and 3 Rb at 2.87 to 3.07 Å"}, "shortest_distances_of_other_pairs_Å": {"Ge–Ge": 3.07, "Zn–Ge": 3.28, "Rb–Zn": 3.45, "Rb–Ge": 3.47, "Rb–Rb": 3.8}, "lowest_mixture_of_other_formulas": [{"formula": "Rb2ZnGeO4", "space_group": "Pca2_1", "share_of_atoms": 0.519, "formation_energy_eV_per_atom": -1.852, "structure_is_from": "the Materials Project"}, {"formula": "Rb2Ge4O9", "space_group": "P-3c1", "share_of_atoms": 0.39, "formation_energy_eV_per_atom": -1.915, "structure_is_from": "the Materials Project"}, {"formula": "Zn2GeO4", "space_group": "P4_122", "share_of_atoms": 0.091, "formation_energy_eV_per_atom": -1.753, "structure_is_from": "Alexandria"}], "energy_above_that_mixture_meV_per_atom": -35}, "notes_on_the_results": {"notes": ["Through its 4 O, Zn shares corners with 4 Ge. Through its 4 O, Ge shares corners with 2 Zn and 2 Ge (Ge–O–Ge 117 to 127°). That count leaves out Rb.", "The Zn₂GeO₄ in the mixture lies 8 meV per atom below a measured form, which is in space group R-3 (COD 9014631).", "The relaxed crystal is itself among the listed phases, one built by analogy with a form of K₂ZnGe₂O₆.", "No moments survive from a start with parallel spins.", "The band gap is direct, at Γ."]}, "run_times": {"relaxation_and_ground_state": ["The learned potential PET-MAD, first guess at the structure, which DFT may not use (22 atoms): 12 s on 4 vCPUs (AMD EPYC).", "r²SCAN single point, 2 runs (22 atoms): 18 s (32 k-points, spin-polarised) and 39 s (120 k-points) on 4 vCPUs.", "r²SCAN relaxation (22 atoms, 32 k-points, 4 steps): 12 s on 16 vCPUs (Intel Xeon).", "r²SCAN single point with band energies (22 atoms, 32 k-points, bands at 56 k-points): 23 s on 16 vCPUs (Intel Xeon).", "r²SCAN single point with band energies (22 atoms, 32 k-points, bands at 4 k-points): 19 s on 4 vCPUs (Intel Xeon).", "Together these used 15 vCPU-minutes."]}}